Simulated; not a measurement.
{"formula": "Ag3HfBr2F6", "space_group": "C2/m", "property": "electric field gradients and quadrupole couplings", "method": {"name": "r²SCAN", "program": "dft", "known_error": "In our tests on 74 crystals, none a known magnet or with a U, 83 quadrupole couplings lay typically 10% from the measured ones, but small ones can be far off, and in four salts with nearly degenerate d orbitals Fe's Mössbauer splittings were mostly 1.6 to 3 times too large."}, "notes": ["The gradients are for atoms at rest. Vzz is the tensor's principal value of largest size. A coupling is the size of eQVzz/h, for the isotope's tabulated quadrupole moment Q (Stone, IAEA, INDC(NDS)-0833, 2021). A site's number counts its element's sites in the structure's order.", "Spin–orbit coupling is left out, which can move the gradients at and beside Hf. In our tests it moved some heavy elements' by next to nothing, and Bi's in Bi₂Se₃ by over half.", "The gradients are those of the magnetic state, whose order, uneven filling of the orbitals or slight distortion can give a site a gradient or an asymmetry that the structure's symmetry forbids. Where it makes a site's atoms differ, the largest is given. An NQR line leaves out the hyperfine field of that order, which would split it.", "The remaining notes are on the crystal's structure and ground state.", "Without a U, r²SCAN can turn an insulating oxide or halide with moments into a metal.", "r²SCAN can give a metal moments that are too large, or that the real one lacks, and can choose the wrong order."], "caution": "Some of these results are doubtful; see the notes after them.", "values": {"sites": {"Ag1": {"Vzz_1e21_V_per_m2": 9.15, "asymmetry": 0.0}, "Ag2": {"Vzz_1e21_V_per_m2": -6.23, "asymmetry": 0.86}, "Hf": {"Vzz_1e21_V_per_m2": 12.6, "asymmetry": 0.23, "isotope": "177Hf", "quadrupole_coupling_size_MHz": 1029, "highest_NQR_line_MHz": 219}, "Br": {"Vzz_1e21_V_per_m2": 24.8, "asymmetry": 0.42, "Vzz_axis": "at 46° to its shortest bond (to Ag)", "isotope": "79Br", "quadrupole_coupling_size_MHz": 185, "highest_NQR_line_MHz": 95.4}, "F1": {"Vzz_1e21_V_per_m2": 2.75, "asymmetry": 0.27}, "F2": {"Vzz_1e21_V_per_m2": 4.42, "asymmetry": 0.69}}}, "structure": {"cell": {"a": 13.389, "b": 6.684, "c": 4.916, "beta": 88.42}, "sites": [["Ag", "2a", 0, 0, 0], ["Ag", "4f", 0.25, 0.25, 0.5], ["Hf", "2d", 0, 0.5, 0.5], ["Br", "4i", 0.1866, 0, 0.1432], ["F", "4i", 0.3684, 0, 0.7035], ["F", "8j", 0.057, 0.2826, 0.7316]], "relaxed_in": "r²SCAN", "starting_structure": "a calculated one from the Alexandria database"}, "ground_state": {"method": "r²SCAN", "program": "dft", "energy_above_hull_meV_per_atom": 45, "magnetic_order": "ferromagnetic"}, "notes_on_the_results": {"notes": ["By Löwdin's projections, Br's p orbital along the axis of Vzz holds 1.68 electrons, and the two across it 1.85 each on average. These counts move charge from anions to cations, so they compare only between sites with like neighbours, and to about 0.03 electron. In our tests an imbalance of under 0.2 electron followed the gradient poorly.", "At Ag1, Ag2, Hf, F1 and F2, a coarser mesh of k-points may change the gradient by up to a quarter, or by 0.04 × 10²¹ V/m² where it is small.", "Where the asymmetry is near 1, Vzz's sign and axis say little.", "The remaining notes are on the crystal's structure and ground state.", "The ground state's Fermi level lies about 0.4 eV below a gap of about 2.7 eV, with 1 hole between them for every 12 atoms."]}, "run_times": {"this_property": ["r²SCAN single point with electric field gradients, 2 runs (12 atoms, spin-polarised): 51 s (896 k-points) and 65 s (384 k-points) on 16 vCPUs.", "r²SCAN single point (12 atoms, 480 k-points, spin-polarised): 77 s on 16 vCPUs (Intel Xeon).", "Together these used 51 vCPU-minutes."]}}